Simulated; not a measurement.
{"film": "amorphous InGaZnO₄", "defect": "an added H₂ molecule", "method": "Plane-wave PAW DFT in our DFT code, at the one k-point (¼, ¼, ¼) and at the film's own fixed lattice. r²SCAN found the structures, with the middle of a smooth cutoff at 330 eV in the searches and then at 540 eV. HSE06, DD-PBE0 and HISS are single points at those structures, at 510 eV. DD-PBE0 has 1/ε∞ = 0.276 of exact exchange, by the film's calculated ε∞, and HISS is a double range-separated hybrid. An even number of electrons was relaxed without spin, and then tested for a lower magnetic state in r²SCAN, but in the hybrids only at saddles with a narrow gap. \"HSE06, relaxed\" is no single point, but has each structure converged again in HSE06. At each charge DFT relaxed starting structures about the site, and for a full shell that stayed there a learned potential proposed more. The lowest form at the site was taken, which needn't be the lowest in the cell. Where hops were searched, it then settled, step by step, into any lower minimum that it reaches with its electrons kept, either over less than 0.2 eV or, if that minimum is no hop away, by a way no higher than its lowest hop. Values are for the settled form unless they say otherwise. Only intact H₂ was searched, and a split pair may lie lower. Its turning is treated as a harmonic vibration, which is crude in a wide void. A formation energy has the Fermi level at the conduction edge, counts O from ½O₂ and H from ½H₂ at rest, and has Kumagai and Oba's correction for a charge's images. A level (q/q′) is the Fermi level at which those charges tie. Levels are counted from the same method's conduction edge in the perfect cell, with its atoms at rest, so a negative one is in the gap and a positive one in the band. A hop moves an O or H by over 1.5 Å to another site, or changes what an H is bonded to. It keeps any trapped electrons at every minimum and saddle on its way, and in r²SCAN has a barrier back of at least 0.15 eV. Its barrier is r²SCAN's highest saddle over the start, with no zero-point energy or correction for images. Where it has several, those within 0.1 eV of that one were tested too, and some lower ones, as where its prefactor is large. Its rate adds the waiting time over any of them that lengthens the wait by a quarter or more in some method. An untested one may still be the slowest. A rate is along that one way, and counts no time in any minimum but the start. A hop's end may fall further. A single hop may be undone, so these aren't the activation energies of diffusion. Rates are from harmonic transition-state theory with quantum modes and no thermal expansion, times Skodje and Truhlar's tunnelling factor for a parabolic barrier. A prefactor is one saddle's rate divided by exp(−barrier/kT), so it includes the zero-point energy, which the barrier leaves out. Every method's rate has r²SCAN's prefactor, in which any other mode within 15 cm⁻¹ of zero counts as 15. A site that has no such form, as one that traps nothing, has no value. A hop is a site's lowest of its sort in r²SCAN, even where the defect would sooner ionise. A site has no value where none of that sort was converged, and may have none where its search suggests a lower one, so those that have one needn't be typical. Nor has it one in a method in which the hop is shallow, with a filled level at its start or a counted saddle over the conduction edge or within 0.3 eV of it. Two sites of a cell that give the same values, as where they lead to one form, count once. Each quantity is over the sites that have it in all the methods shown, and a method that lacks over a fifth of its sites isn't shown. Sites are grouped by the metals about the vacant site, the hydroxyl's O or the hydride, and for a level about the O that was taken out.", "film's_making": "The film is modelled by 8 cubic, periodic and stoichiometric cells of 168 atoms, with no surface and no hydrogen of their own. A learned potential cooled each from a melt, at 10 K/ps from 1,900 to 700 K, at no pressure. r²SCAN relaxed the cells to zero pressure, though a cube keeps a shear stress of about 1 GPa, and aged them: it put a vacancy (neutral, and +2) or a proton at each O, or a hydride beside each metal atom, relaxed, undid that and relaxed again, and kept any form that was over 0.04 eV lower with no O–O or metal–metal bond. A wider search can still find lower ones. A sputtered or ALD film isn't made so, and its structure may differ.", "known_errors": {"levels": "At 34 sites r²SCAN's search was repeated with twice the effort and another seed. Of their 60 forms, 49 kept their energy within 0.05 eV. Seven came out lower, by up to 0.4 eV (about 30% of r²SCAN's gap), and four higher, by up to 0.75. Forms in five compositions were relaxed again in cells eight times as large, in r²SCAN at the lower cutoff and with no new search. Some bare vacancies then gave their electrons to the band, and fell by 0.4 to 1.5 eV (30% of r²SCAN's gap or more), so the small cell can hold forms that a film wouldn't. They were all three neutral ones whose filled level lay within 0.3 eV of the conduction edge, three of 13 from there to 0.7, and seven of nine at +1 within 0.6, but none of 13 deeper forms. With electrons kept at the defect, 39 levels moved by 0.05 eV (root mean square; 4% of that gap), and 81 formation energies by 0.06, but 20 others, in which more than five atoms move over 0.5 Å, by 0.18 (15%). At the same structures, 16 r²SCAN levels differed in VASP by 0.04 eV, and 40 formation energies by 0.07 (root mean squares; 3 and 5% of the gap). From each method's conduction edge, 29 levels lay on average 0.57 eV higher in r²SCAN than in the RPA with G₀W₀'s edge, and 0.40 higher in HSE06 (19 and 14% of G₀W₀'s gap). DD-PBE0's and HISS's differed from the RPA's by 2 and 5% of it (root mean squares), though their gaps are 17% wider.", "hops": "At 34 sites r²SCAN's search was repeated with twice the effort and another seed. Of their 50 lowest barriers, 37 stayed within 0.05 eV. The rest moved by a median of 24%, and three several-fold, mostly as the defect began in another form. At the full cutoff and with opposite finite differences, 12 hops' r²SCAN prefactors moved by 0.08 of a decade (root mean square; 20%), but the harmonic approximation itself wasn't tested. Converged again in cells eight times as large, in r²SCAN at the lower cutoff, 61 barriers moved by 0.10 eV (root mean square; 12% of their mean), and most where the defect rearranges the film widely. Nine more had saddles whose filled level lay over r²SCAN's conduction edge or within 0.3 eV of it, and at least four of those ionised. Even with their electrons kept at the defect, the nine fell by 25% on average (17% in HSE06 at those structures), and two by over 75%. At the same structures, 31 r²SCAN barriers differed in VASP by 0.05 eV (root mean square; 6%). Against the RPA at the same structures, 36 barriers of defects with H were on average 12% lower in r²SCAN, and 7 to 8% in HSE06 and DD-PBE0, while HISS's scattered by 12%. For 24 of bare vacancies, the root mean square difference was 5% in HSE06 and DD-PBE0, 10% in r²SCAN and 14% in HISS."}, "lab_check": {"levels": "We found no measured energy of H₂ in such a film, so that is unchecked. In crystalline ZnO, r²SCAN's harmonic H–H stretch was 1.4% under the one that measured lines imply.", "hops": "We found no measured barrier or rate that is known to be this defect's, so these values are unchecked. Models of films' anneals and transistors' drift that were built on like calculations have missed their tests against measurements."}, "density_g/cm³": 5.84, "sites": "8 in 8 cells, each chosen beside its cell's widest void", "mean_gap_eV": {"r²SCAN": 1.37, "HSE06": 2.49, "DD-PBE0": 3.43, "HISS": 3.39, "HSE06, relaxed": 2.54}, "the formation energy at charge 0, where H₂ stays whole, in eV": {"sites": 8, "mean": {"r²SCAN": 0.09, "HSE06": 0.2, "DD-PBE0": 0.18, "HISS": 0.14, "HSE06, relaxed": 0.2}, "standard_deviation": {"r²SCAN": 0.08, "HSE06": 0.09, "DD-PBE0": 0.09, "HISS": 0.09, "HSE06, relaxed": 0.09}, "least": {"r²SCAN": -0.06, "HSE06": 0.02, "DD-PBE0": 0.02, "HISS": 0.0, "HSE06, relaxed": 0.02}, "most": {"r²SCAN": 0.18, "HSE06": 0.29, "DD-PBE0": 0.27, "HISS": 0.25, "HSE06, relaxed": 0.28}}, "the barrier of the lowest hop found at charge 0 (from H₂ to one H on metal and a hydroxyl), in eV": {"sites": 8, "mean": {"r²SCAN": 0.51, "HSE06": 0.5, "DD-PBE0": 0.52, "HISS": 0.58, "HSE06, relaxed": 0.5}, "standard_deviation": {"r²SCAN": 0.12, "HSE06": 0.14, "DD-PBE0": 0.15, "HISS": 0.18, "HSE06, relaxed": 0.14}, "least": {"r²SCAN": 0.39, "HSE06": 0.33, "DD-PBE0": 0.31, "HISS": 0.27, "HSE06, relaxed": 0.34}, "most": {"r²SCAN": 0.72, "HSE06": 0.71, "DD-PBE0": 0.73, "HISS": 0.84, "HSE06, relaxed": 0.7}}, "log10 of the rate per second of the lowest hop found at charge 0 (from H₂ to one H on metal and a hydroxyl), at 100 °C": {"sites": 8, "mean": {"r²SCAN": 6.1, "HSE06": 6.2, "DD-PBE0": 6.0, "HISS": 5.1, "HSE06, relaxed": 6.2}, "standard_deviation": {"r²SCAN": 2.0, "HSE06": 2.1, "DD-PBE0": 2.1, "HISS": 2.5, "HSE06, relaxed": 2.0}}, "log10 of the rate per second of the lowest hop found at charge 0 (from H₂ to one H on metal and a hydroxyl), at 250 °C": {"sites": 8, "mean": {"r²SCAN": 7.8, "HSE06": 7.8, "DD-PBE0": 7.7, "HISS": 7.1, "HSE06, relaxed": 7.8}, "standard_deviation": {"r²SCAN": 1.5, "HSE06": 1.6, "DD-PBE0": 1.6, "HISS": 1.8, "HSE06, relaxed": 1.6}}, "log10 of the rate per second of the lowest hop found at charge 0 (from H₂ to one H on metal and a hydroxyl), at 400 °C": {"sites": 8, "mean": {"r²SCAN": 8.7, "HSE06": 8.7, "DD-PBE0": 8.7, "HISS": 8.2, "HSE06, relaxed": 8.7}, "standard_deviation": {"r²SCAN": 1.3, "HSE06": 1.3, "DD-PBE0": 1.3, "HISS": 1.5, "HSE06, relaxed": 1.3}}, "the barrier of the lowest hop found at charge 0 (H₂ moves to another place), in eV": {"sites": 8, "mean": {"r²SCAN": 0.91, "HSE06": 0.91, "DD-PBE0": 0.91, "HISS": 0.94, "HSE06, relaxed": 0.91}, "standard_deviation": {"r²SCAN": 0.41, "HSE06": 0.44, "DD-PBE0": 0.45, "HISS": 0.51, "HSE06, relaxed": 0.44}, "least": {"r²SCAN": 0.23, "HSE06": 0.21, "DD-PBE0": 0.21, "HISS": 0.21, "HSE06, relaxed": 0.21}, "most": {"r²SCAN": 1.62, "HSE06": 1.7, "DD-PBE0": 1.71, "HISS": 1.85, "HSE06, relaxed": 1.67}}, "log10 of the rate per second of the lowest hop found at charge 0 (H₂ moves to another place), at 100 °C": {"sites": 8, "mean": {"r²SCAN": -0.1, "HSE06": 0.0, "DD-PBE0": 0.0, "HISS": -0.4, "HSE06, relaxed": 0.0}, "standard_deviation": {"r²SCAN": 5.6, "HSE06": 6.1, "DD-PBE0": 6.2, "HISS": 7.0, "HSE06, relaxed": 6.0}}, "log10 of the rate per second of the lowest hop found at charge 0 (H₂ moves to another place), at 250 °C": {"sites": 8, "mean": {"r²SCAN": 3.5, "HSE06": 3.6, "DD-PBE0": 3.6, "HISS": 3.3, "HSE06, relaxed": 3.6}, "standard_deviation": {"r²SCAN": 4.1, "HSE06": 4.4, "DD-PBE0": 4.5, "HISS": 5.0, "HSE06, relaxed": 4.4}}, "log10 of the rate per second of the lowest hop found at charge 0 (H₂ moves to another place), at 400 °C": {"sites": 8, "mean": {"r²SCAN": 5.5, "HSE06": 5.5, "DD-PBE0": 5.5, "HISS": 5.3, "HSE06, relaxed": 5.5}, "standard_deviation": {"r²SCAN": 3.2, "HSE06": 3.5, "DD-PBE0": 3.6, "HISS": 4.0, "HSE06, relaxed": 3.4}}}